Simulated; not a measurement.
{"formula": "C10H16O3", "space_group": "P2_1", "property": "electric field gradients and quadrupole couplings", "method": {"name": "r²SCAN+rVV10", "program": "dft", "known_error": "In our tests on 74 crystals, 83 quadrupole couplings of various elements lay typically 10% from the measured ones, and within 25% four times in five, though small ones can be far off."}, "notes": ["The gradients are for atoms at rest. Vzz is the tensor's principal value of largest size. A coupling is the size of eQVzz/h, for the isotope's tabulated quadrupole moment Q (Stone, IAEA, INDC(NDS)-0833, 2021). A site's number counts its element's sites in the structure's order.", "Our tests had no ²H. Where water or a CH₃, NH₃ or NH₄ group turns, a measured coupling is an average, and can be far smaller.", "The remaining notes are on the crystal's structure and ground state.", "In a crystal of molecules, the gap in r²SCAN+rVV10 was typically 35 to 45% narrower than by G₀W₀ in our tests."], "caution": "Some of these results are doubtful; see the notes after them.", "structure": {"cell": {"a": 5.884, "b": 8.282, "c": 9.888, "beta": 90.63}, "sites": [["C", "2a", 0.0027, 0, 0.2384], ["C", "2a", 0.014, 0.951, 0.0917], ["C", "2a", 0.0654, 0.3078, 0.2503], ["C", "2a", 0.163, 0.1404, 0.2755], ["C", "2a", 0.2398, 0.5248, 0.7161], ["C", "2a", 0.236, 0.4425, 0.2771], ["C", "2a", 0.2277, 0.1014, 0.4216], ["C", "2a", 0.2266, 0.9198, 0.4219], ["C", "2a", 0.4316, 0.4529, 0.1802], ["C", "2a", 0.4181, 0.0987, 0.8037], ["H", "2a", 0.0443, 0.5516, 0.9714], ["H", "2a", 0.0986, 0.349, 0.9289], ["H", "2a", 0.0046, 0.3154, 0.1456], ["H", "2a", 0.082, 0.8261, 0.6853], ["H", "2a", 0.0979, 0.1435, 0.4926], ["H", "2a", 0.1538, 0.5615, 0.2774], ["H", "2a", 0.1875, 0.9204, 0.0631], ["H", "2a", 0.2475, 0.5614, 0.6103], ["H", "2a", 0.3191, 0.6195, 0.7772], ["H", "2a", 0.3366, 0.4138, 0.7303], ["H", "2a", 0.3135, 0.4322, 0.3784], ["H", "2a", 0.3141, 0.1259, 0.2134], ["H", "2a", 0.2439, 0.0696, 0.8307], ["H", "2a", 0.3913, 0.1486, 0.4556], ["H", "2a", 0.4793, 0.191, 0.8748], ["H", "2a", 0.4255, 0.1482, 0.7017], ["O", "2a", 0.0994, 0.8641, 0.3184], ["O", "2a", 0.3222, 0.8283, 0.4994], ["O", "2a", 0.4645, 0.3532, 0.0919]], "relaxed_in": "r²SCAN+rVV10", "starting_structure": "a measured one from the Crystallography Open Database"}, "values": {"sites": {"C1": {"Vzz_1e21_V_per_m2": 4.94, "asymmetry": 0.03}, "C2": {"Vzz_1e21_V_per_m2": 0.63, "asymmetry": 0.86}, "C3": {"Vzz_1e21_V_per_m2": -0.83, "asymmetry": 0.84}, "C4": {"Vzz_1e21_V_per_m2": -0.91, "asymmetry": 0.83}, "C5": {"Vzz_1e21_V_per_m2": 0.67, "asymmetry": 0.06}, "C6": {"Vzz_1e21_V_per_m2": 0.41, "asymmetry": 0.24}, "C7": {"Vzz_1e21_V_per_m2": -0.88, "asymmetry": 0.9}, "C8": {"Vzz_1e21_V_per_m2": -3.78, "asymmetry": 0.98}, "C9": {"Vzz_1e21_V_per_m2": 5.57, "asymmetry": 0.15}, "C10": {"Vzz_1e21_V_per_m2": 0.51, "asymmetry": 0.53}, "H1": {"Vzz_1e21_V_per_m2": 2.8, "asymmetry": 0.04, "isotope": "2H", "quadrupole_coupling_size_MHz": 0.193, "highest_NQR_line_MHz": 0.147}, "H2": {"Vzz_1e21_V_per_m2": 2.78, "asymmetry": 0.04, "isotope": "2H", "quadrupole_coupling_size_MHz": 0.192, "highest_NQR_line_MHz": 0.146}, "H3": {"Vzz_1e21_V_per_m2": 2.76, "asymmetry": 0.05, "isotope": "2H", "quadrupole_coupling_size_MHz": 0.19, "highest_NQR_line_MHz": 0.145}, "H4": {"Vzz_1e21_V_per_m2": 2.67, "asymmetry": 0.03, "isotope": "2H", "quadrupole_coupling_size_MHz": 0.184, "highest_NQR_line_MHz": 0.14}, "H5": {"Vzz_1e21_V_per_m2": 2.65, "asymmetry": 0.02, "isotope": "2H", "quadrupole_coupling_size_MHz": 0.183, "highest_NQR_line_MHz": 0.138}, "H6": {"Vzz_1e21_V_per_m2": 2.64, "asymmetry": 0.05, "isotope": "2H", "quadrupole_coupling_size_MHz": 0.183, "highest_NQR_line_MHz": 0.139}, "H7": {"Vzz_1e21_V_per_m2": 2.7, "asymmetry": 0.03, "isotope": "2H", "quadrupole_coupling_size_MHz": 0.187, "highest_NQR_line_MHz": 0.142}, "H8": {"Vzz_1e21_V_per_m2": 2.77, "asymmetry": 0.05, "isotope": "2H", "quadrupole_coupling_size_MHz": 0.191, "highest_NQR_line_MHz": 0.146}, "H9": {"Vzz_1e21_V_per_m2": 2.76, "asymmetry": 0.04, "isotope": "2H", "quadrupole_coupling_size_MHz": 0.19, "highest_NQR_line_MHz": 0.145}, "H10": {"Vzz_1e21_V_per_m2": 2.83, "asymmetry": 0.04, "isotope": "2H", "quadrupole_coupling_size_MHz": 0.195, "highest_NQR_line_MHz": 0.148}, "H11": {"Vzz_1e21_V_per_m2": 2.64, "asymmetry": 0.05, "isotope": "2H", "quadrupole_coupling_size_MHz": 0.182, "highest_NQR_line_MHz": 0.139}, "H12": {"Vzz_1e21_V_per_m2": 2.66, "asymmetry": 0.02, "isotope": "2H", "quadrupole_coupling_size_MHz": 0.184, "highest_NQR_line_MHz": 0.139}, "H13": {"Vzz_1e21_V_per_m2": 2.86, "asymmetry": 0.02, "isotope": "2H", "quadrupole_coupling_size_MHz": 0.197, "highest_NQR_line_MHz": 0.149}, "H14": {"Vzz_1e21_V_per_m2": 2.71, "asymmetry": 0.01, "isotope": "2H", "quadrupole_coupling_size_MHz": 0.187, "highest_NQR_line_MHz": 0.141}, "H15": {"Vzz_1e21_V_per_m2": 2.69, "asymmetry": 0.03, "isotope": "2H", "quadrupole_coupling_size_MHz": 0.186, "highest_NQR_line_MHz": 0.141}, "H16": {"Vzz_1e21_V_per_m2": 2.8, "asymmetry": 0.04, "isotope": "2H", "quadrupole_coupling_size_MHz": 0.194, "highest_NQR_line_MHz": 0.147}, "O1": {"Vzz_1e21_V_per_m2": 13.6, "asymmetry": 0.46, "Vzz_axis": "at 35° to its shortest bond (to C)", "isotope": "17O", "quadrupole_coupling_size_MHz": 8.42, "highest_NQR_line_MHz": 2.43}, "O2": {"Vzz_1e21_V_per_m2": -14.4, "asymmetry": 0.07, "Vzz_axis": "at 89° to its shortest bond (to C)", "isotope": "17O", "quadrupole_coupling_size_MHz": 8.9, "highest_NQR_line_MHz": 2.67}, "O3": {"Vzz_1e21_V_per_m2": -18.0, "asymmetry": 0.3, "Vzz_axis": "at 90° to its shortest bond (to C)", "isotope": "17O", "quadrupole_coupling_size_MHz": 11.1, "highest_NQR_line_MHz": 3.28}}}, "ground_state": {"method": "r²SCAN+rVV10", "program": "dft", "energy_above_hull_meV_per_atom": 114, "magnetic_order": "none"}, "notes_on_the_results": {"notes": ["By Löwdin's projections, O1's p orbital along the axis of Vzz holds 1.29 electrons, and the two across it 1.70 each on average; O2's p orbital along the axis of Vzz holds 1.82 electrons, and the two across it 1.48 each on average; O3's p orbital along the axis of Vzz holds 1.85 electrons, and the two across it 1.44 each on average. These counts move charge from anions to cations, so they compare only between sites with like neighbours, and to about 0.03 electron. In our tests such counts followed large changes of a gradient, but not always those of about 10%.", "Where the asymmetry is near 1, Vzz's sign and axis say little.", "The remaining notes are on the crystal's structure and ground state.", "Its volume ends 9% smaller than in the measured structure from which it began. The calculation leaves out thermal and zero-point expansion."]}, "run_times": {"this_property": ["r²SCAN+rVV10 single point with electric field gradients (58 atoms, 90 k-points): 33 s on 16 vCPUs (Intel Xeon).", "r²SCAN+rVV10 single point (58 atoms, 90 k-points): 49 s on 16 vCPUs (Intel Xeon).", "Together these used 22 vCPU-minutes."]}}